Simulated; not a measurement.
{"material": "amorphous SiO₂/largely crystalline HfO₂ with an oxide layer of 75% Lu and 25% Rb", "family": "dipole layers between amorphous silica and largely crystalline hafnia", "design": {"dopant": "Rb", "codopant": "Lu", "share": 75}, "added_cations_1e14_per_cm2": {"Lu": 5.44, "Rb": 1.81}, "method": "Learned potentials made this structure. NEP89 quenched the two films, and PET-MAD relaxed them, and then, with every mass set to 25 u, melted the middle of the stack at 5000 K, held it at 3200 K for 4.5 ps, cooled it to 1400 K in 9 ps and then to 100 K, and relaxed it. r²SCAN at 500 eV (PAW, Γ point, dipole correction) then relaxed it for up to 12 steps, towards 0.12 eV/Å. Atoms tagged 0 stayed where the potentials put them, and those tagged 2 moved as one body. The undoped stacks' and crystalline oxides' values were calculated beforehand in the DFT code, with the same PAW files. A threshold shift is the vacuum step of a blank, which is the same stack with a layer of HfO₂, less this stack's.", "check_against_measurements": "This method missed its check: for six elements, differences between mean shifts were 0.32 V off, where 0.25 was allowed and predicting no change gives 0.44. That supports a large change's direction, and not its size. The other quantities are unchecked. No measured shift was compared for Lu. No measured shift was compared for Rb.", "limits": "There is no silicon channel, gate metal or fixed charge, and the layer was put at the interface by hand. The potentials have no explicit long-range electrostatics. PET-MAD's energies favour large dipoles more than r²SCAN's do, so it probably exaggerates differences between layers. The slab's free faces can set its gap. The melt's height is fixed by an assumed volume for each oxide, which the added thickness mostly repeats.", "note": "This is one small glass. Its step scatters from glass to glass by 0.6 to 1.2 V, depending on the layer, so only the mean of many is a prediction. A state's shares are as the DFT code divides it among the atoms, and another division would give other shares.", "zero_of_the_shifts": "The blank only adds HfO₂ to HfO₂, which should shift nothing, yet its vacuum step lies 0.26 ± 0.05 V from that of the stack with no layer, for an unknown cause. So the zero of these shifts is unsure by about that much, and those from the blank were mostly more negative than the measured ones.", "threshold_shift_of_all_cells_V": {"mean": -0.663, "standard_error": 0.092, "cells": 127, "mean_from_the_stack_with_no_layer": -0.401}, "r2SCAN": {"vacuum_step_hafnia_less_silica_eV": -0.65, "slab_gap_eV": 4.2, "highest_filled_state_shares": {"O": 0.93, "Si": 0.0, "Hf": 0.04, "Lu": 0.03, "Rb": 0.0}, "lowest_empty_state_shares": {"O": 0.5, "Si": 0.04, "Hf": 0.37, "Lu": 0.05, "Rb": 0.05}, "threshold_shift_V": -0.969, "largest_force_left_eV_per_angstrom": 0.078, "dopants": {"Lu": {"effective_coordination_number": 4.76, "oxygen_bond_angstrom": 2.194, "share_of_its_oxygens_on_Si": 0.46, "share_of_its_oxygens_on_Hf": 0.54}, "Rb": {"effective_coordination_number": 6.7, "oxygen_bond_angstrom": 2.929, "share_of_its_oxygens_on_Si": 0.15, "share_of_its_oxygens_on_Hf": 0.85}}, "Si_O_Si_bridges": 43, "oxygens_on_one_Si": 10, "O_O_bonds": 0}, "structure_from_the_learned_potentials": {"cell_angstrom": [10.5, 10.5, 30.0], "elements": "O O O O O O Si Si O Si Si O Si Si O O O Si O O O O O Si O Si O O O O O O Si O O Si Si Si O Si O O O O Si O O O Si O O Si Si Si O Si O O O Si O Si O O O Si O O O Si O O O Hf O Hf O O Hf O O O O O Hf Hf O O O O O O Hf O Hf O O O O Hf O O O O O O Hf Hf Hf Hf O O Hf O O O Hf Hf O O O Hf O O O Hf Hf Hf O Hf O O O Hf Hf O O Hf O O O O O Hf O Lu Rb Lu O O Lu O Lu Rb O O O Lu O O Lu O", "tags": "010010110101110000001111100001100101110110010101000011100010001111111111211221122212122212112112111122211112121122222122212122222121121112112111111111111111111111", "positions_angstrom": [[6.141, 8.973, 7.774], [3.292, 5.204, 13.582], [9.391, 1.949, 9.534], [10.166, 5.298, 6.728], [0.943, 7.732, 10.341], [6.963, 2.756, 8.886], [8.336, 3.193, 9.635], [0.318, 9.018, 14.161], [1.742, 6.793, 5.956], [4.61, 8.766, 10.93], [8.683, 5.002, 7.334], [8.935, 0.347, 11.562], [7.642, 3.329, 12.758], [3.327, 5.898, 15.09], [5.403, 3.307, 6.928], [3.148, 7.397, 8.132], [1.824, 9.548, 8.457], [3.17, 6.574, 6.728], [3.683, 3.306, 8.906], [4.172, 9.455, 9.523], [6.071, 8.979, 11.621], [8.612, 2.153, 13.459], [9.356, 6.417, 11.346], [3.678, 3.313, 10.546], [4.479, 7.134, 10.757], [0.199, 6.823, 6.478], [8.494, 9.266, 7.05], [4.538, 7.1, 5.999], [6.724, 8.22, 5.478], [3.941, 1.759, 10.967], [1.257, 3.537, 13.673], [7.877, 6.436, 7.112], [0.592, 8.653, 9.044], [2.366, 3.88, 11.318], [10.077, 9.801, 9.527], [9.051, 0.421, 9.969], [0.28, 7.113, 11.687], [6.723, 8.752, 13.109], [7.638, 0.006, 9.288], [7.976, 6.163, 12.139], [3.519, 7.501, 15.412], [3.407, 5.007, 6.979], [8.854, 4.558, 8.907], [1.189, 5.976, 12.356], [5.357, 8.448, 6.417], [8.06, 4.873, 13.157], [4.016, 9.436, 6.759], [3.523, 1.259, 13.546], [8.147, 7.855, 6.268], [7.968, 3.675, 6.648], [6.979, 1.038, 6.941], [7.304, 10.127, 7.761], [3.136, 0.789, 11.994], [5.346, 5.762, 10.403], [7.443, 10.162, 13.534], [4.506, 4.257, 7.895], [0.11, 7.644, 7.88], [5.345, 5.358, 8.808], [7.711, 7.485, 13.038], [3.329, 9.028, 8.207], [9.567, 7.525, 5.5], [6.842, 2.643, 7.276], [7.987, 3.336, 11.181], [9.946, 0.028, 14.067], [3.697, 9.67, 12.016], [8.711, 0.563, 13.113], [4.787, 4.398, 11.067], [1.784, 9.661, 14.241], [6.822, 6.01, 11.008], [1.977, 4.612, 12.737], [0.036, 8.32, 12.733], [1.559, 0.888, 11.952], [10.311, 3.588, 24.52], [0.15, 1.06, 17.594], [3.2, 9.65, 18.251], [10.31, 10.279, 22.994], [5.06, 9.16, 22.707], [3.3, 5.382, 20.926], [5.052, 9.534, 19.363], [5.059, 6.438, 22.508], [5.06, 3.909, 22.698], [6.808, 3.589, 24.517], [0.521, 9.595, 17.892], [8.56, 9.164, 22.702], [5.147, 2.176, 20.536], [6.81, 5.027, 22.988], [10.312, 6.395, 24.46], [10.308, 1.145, 24.471], [3.3, 2.59, 21.046], [1.559, 9.159, 22.703], [6.411, 2.964, 16.074], [1.907, 5.536, 15.789], [1.559, 7.686, 24.091], [1.416, 3.935, 19.408], [5.126, 5.913, 20.221], [8.561, 3.914, 22.706], [6.96, 5.303, 20.899], [10.302, 5.828, 17.468], [10.17, 5.228, 20.854], [8.528, 0.905, 20.349], [5.068, 1.188, 22.51], [8.56, 6.441, 22.505], [3.307, 8.835, 24.522], [6.747, 10.341, 20.658], [3.256, 10.169, 20.826], [1.596, 1.268, 18.977], [1.534, 5.885, 20.199], [1.56, 2.44, 24.096], [8.846, 4.746, 16.771], [5.059, 7.688, 24.094], [10.41, 3.128, 16.953], [1.625, 1.11, 16.196], [10.312, 5.025, 22.988], [3.31, 6.392, 24.464], [1.564, 6.436, 22.506], [10.308, 8.836, 24.518], [3.31, 10.273, 22.993], [3.37, 1.051, 17.371], [6.809, 6.395, 24.462], [6.81, 8.837, 24.52], [8.561, 1.194, 22.51], [1.443, 2.373, 20.685], [1.562, 3.907, 22.701], [2.32, 6.002, 18.302], [3.311, 3.586, 24.519], [3.311, 5.025, 22.989], [8.559, 7.691, 24.09], [5.061, 2.441, 24.092], [3.312, 1.144, 24.463], [8.503, 4.094, 20.327], [1.556, 1.187, 22.513], [5.997, 8.904, 17.766], [5.11, 3.882, 19.58], [6.81, 10.279, 22.995], [1.644, 4.294, 17.399], [10.371, 10.366, 20.779], [1.053, 7.759, 19.715], [8.56, 2.441, 24.097], [7.231, 2.503, 20.567], [9.845, 2.537, 20.51], [6.814, 1.146, 24.471], [4.656, 5.158, 15.696], [4.461, 0.634, 15.835], [1.623, 9.635, 19.75], [4.854, 7.848, 20.215], [5.798, 7.224, 16.458], [7.19, 0.379, 16.298], [1.291, 1.468, 13.989], [3.36, 3.148, 17.125], [8.826, 0.869, 18.394], [4.883, 2.906, 14.712], [7.535, 6.034, 16.225], [3.838, 9.572, 14.489], [8.558, 7.773, 19.907], [10.477, 8.134, 15.42], [5.708, 8.504, 14.331], [6.152, 2.962, 13.13], [5.493, 4.132, 17.535], [7.981, 4.273, 18.43], [4.885, 1.181, 18.824], [1.12, 7.528, 17.107], [5.495, 6.127, 18.252]]}, "structure_after_r2SCAN": {"cell_angstrom": [10.5, 10.5, 30.0], "elements": "O O O O O O Si Si O Si Si O Si Si O O O Si O O O O O Si O Si O O O O O O Si O O Si Si Si O Si O O O O Si O O O Si O O Si Si Si O Si O O O Si O Si O O O Si O O O Si O O O Hf O Hf O O Hf O O O O O Hf Hf O O O O O O Hf O Hf O O O O Hf O O O O O O Hf Hf Hf Hf O O Hf O O O Hf Hf O O O Hf O O O Hf Hf Hf O Hf O O O Hf Hf O O Hf O O O O O Hf O Lu Rb Lu O O Lu O Lu Rb O O O Lu O O Lu O", "tags": "010010110101110000001111100001100101110110010101000011100010001111111111211221122212122212112112111122211112121122222122212122222121121112112111111111111111111111", "positions_angstrom": [[6.141, 8.973, 7.774], [3.074, 4.953, 13.53], [9.391, 1.949, 9.534], [10.166, 5.298, 6.728], [0.914, 7.702, 10.316], [6.963, 2.756, 8.886], [8.338, 3.193, 9.635], [0.139, 9.011, 14.105], [1.742, 6.793, 5.956], [4.54, 8.758, 10.942], [8.683, 5.002, 7.334], [8.848, 0.36, 11.547], [7.588, 3.374, 12.731], [3.008, 5.744, 15.007], [5.403, 3.307, 6.928], [3.148, 7.397, 8.132], [1.824, 9.548, 8.457], [3.17, 6.574, 6.728], [3.683, 3.306, 8.906], [4.172, 9.455, 9.523], [5.992, 8.974, 11.625], [8.497, 2.173, 13.451], [9.231, 6.475, 11.31], [3.592, 3.299, 10.529], [4.388, 7.13, 10.754], [0.199, 6.823, 6.478], [8.494, 9.266, 7.05], [4.538, 7.1, 5.999], [6.724, 8.22, 5.478], [3.863, 1.748, 10.956], [0.921, 3.455, 13.473], [7.877, 6.436, 7.112], [0.592, 8.653, 9.044], [2.215, 3.82, 11.203], [10.077, 9.801, 9.527], [9.049, 0.421, 9.967], [0.187, 7.104, 11.638], [6.602, 8.783, 13.134], [7.638, 0.006, 9.288], [7.884, 6.211, 12.158], [3.388, 7.326, 15.156], [3.407, 5.007, 6.979], [8.854, 4.558, 8.907], [1.066, 5.933, 12.281], [5.357, 8.448, 6.417], [7.996, 4.907, 13.162], [4.016, 9.436, 6.759], [3.405, 1.265, 13.508], [8.147, 7.855, 6.268], [7.968, 3.675, 6.648], [6.979, 1.038, 6.941], [7.304, 10.127, 7.761], [3.037, 0.771, 11.964], [5.262, 5.761, 10.411], [7.298, 10.219, 13.512], [4.506, 4.257, 7.895], [0.11, 7.644, 7.88], [5.345, 5.358, 8.808], [7.604, 7.524, 13.067], [3.329, 9.028, 8.207], [9.567, 7.525, 5.5], [6.842, 2.643, 7.276], [7.976, 3.368, 11.17], [9.805, 0.02, 13.997], [3.602, 9.653, 12.008], [8.575, 0.591, 13.083], [4.655, 4.416, 11.07], [1.607, 9.629, 14.278], [6.716, 6.006, 11.056], [1.753, 4.508, 12.618], [-0.027, 8.329, 12.657], [1.462, 0.822, 11.903], [9.576, 3.576, 24.468], [-0.493, 1.042, 17.477], [2.534, 9.676, 18.203], [9.574, 10.266, 22.942], [4.324, 9.148, 22.655], [2.568, 5.393, 20.874], [4.391, 9.512, 19.276], [4.324, 6.426, 22.456], [4.325, 3.896, 22.646], [6.072, 3.577, 24.465], [-0.201, 9.571, 17.816], [7.824, 9.151, 22.65], [4.409, 2.164, 20.535], [6.074, 5.015, 22.936], [9.576, 6.382, 24.408], [9.572, 1.133, 24.419], [2.568, 2.608, 21.035], [0.823, 9.146, 22.651], [6.31, 3.164, 16.047], [1.578, 5.446, 15.68], [0.823, 7.674, 24.039], [0.698, 3.926, 19.319], [4.4, 5.906, 20.172], [7.825, 3.901, 22.654], [6.232, 5.308, 20.852], [9.699, 5.626, 17.208], [9.444, 5.232, 20.792], [7.829, 0.904, 20.292], [4.332, 1.175, 22.458], [7.824, 6.428, 22.453], [2.571, 8.822, 24.47], [6.06, 10.295, 20.597], [2.516, 10.173, 20.782], [0.877, 1.239, 18.925], [0.808, 5.86, 20.139], [0.824, 2.427, 24.044], [8.067, 4.495, 16.634], [4.323, 7.675, 24.042], [9.766, 3.035, 16.813], [1.078, 1.104, 16.145], [9.576, 5.013, 22.936], [2.575, 6.379, 24.412], [0.828, 6.423, 22.454], [9.572, 8.823, 24.466], [2.574, 10.26, 22.941], [2.765, 1.084, 17.319], [6.073, 6.383, 24.41], [6.074, 8.824, 24.468], [7.825, 1.181, 22.458], [0.723, 2.372, 20.611], [0.826, 3.894, 22.65], [1.609, 6.013, 18.242], [2.575, 3.574, 24.467], [2.575, 5.012, 22.937], [7.823, 7.678, 24.038], [4.326, 2.429, 24.04], [2.577, 1.132, 24.411], [7.779, 4.084, 20.3], [0.82, 1.174, 22.461], [5.388, 8.867, 17.72], [4.385, 3.876, 19.602], [6.074, 10.266, 22.943], [0.958, 4.321, 17.29], [9.644, 10.336, 20.724], [0.314, 7.741, 19.623], [7.824, 2.428, 24.045], [6.506, 2.489, 20.518], [9.132, 2.546, 20.522], [6.078, 1.134, 24.419], [4.293, 4.953, 15.662], [4.022, 0.688, 15.887], [0.916, 9.63, 19.683], [4.086, 7.835, 20.113], [5.325, 7.142, 16.434], [6.707, 0.265, 16.272], [1.107, 1.437, 13.945], [2.751, 3.146, 17.195], [8.2, 0.927, 18.356], [4.744, 2.986, 14.597], [7.068, 6.064, 16.158], [3.646, 9.564, 14.496], [7.833, 7.756, 19.996], [10.135, 8.135, 15.302], [5.568, 8.6, 14.345], [6.079, 3.032, 13.076], [4.927, 4.021, 17.596], [7.29, 4.277, 18.404], [4.234, 1.173, 18.821], [0.323, 7.474, 17.177], [4.858, 6.029, 18.189]]}, "run_times": ["melt and quench of 2 cells with the learned potential PET-MAD, 64 runs (162 atoms): 2,003 to 5,338 s each on 4 vCPUs (AMD EPYC, Intel Xeon).", "r²SCAN relaxation, 128 runs (162 atoms): 145 to 901 s each on 16 vCPUs (AMD EPYC, Intel Xeon).", "HSE06 single point, 4 runs (162 atoms): 586 to 920 s each on 16 vCPUs (AMD EPYC, Intel Xeon)."]}